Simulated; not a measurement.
{"formula": "SrO", "space_group": "Fm-3m", "property": "the elastic constants, and the bulk, shear and Young's moduli, in a hybrid", "method": {"name": "small strains in a hybrid, starting from the crystal as relaxed in r²SCANh", "program": "dft", "run_in": "r²SCANh", "as_run": ["The DFT code strained the relaxed crystal in r²SCANh. Its stresses are corrected for a coarse k-mesh by runs of r²SCAN."], "in_general": "The crystal is strained slightly along each independent direction, in the hybrid that relaxed it and its own magnetic order. Each cell's atoms are relaxed on a coarse k-mesh, and r²SCAN's change of stress on a fine one corrects for that, except in a magnetic or correlated insulator, or where a strain nearly closes r²SCAN's gap. The moduli are Hill's means at 0 K. The DFT code relaxes the crystal and each strained cell's atoms, and gives the stresses. Our own scripts combine them and fit the constants."}, "notes": ["The DFT code strained the relaxed crystal in r²SCANh. Its stresses are corrected for a coarse k-mesh by runs of r²SCAN."], "values": {"bulk_modulus_in_GPa": 96, "shear_modulus_in_GPa": 61, "Young's_modulus_in_GPa": 151}, "structure": {"cell": {"a": 5.151}, "sites": [["Sr", "4a", 0, 0, 0], ["O", "4b", 0.5, 0.5, 0.5]], "relaxed_in": "r²SCANh", "starting_structure": "a measured one from the Crystallography Open Database"}, "notes_on_the_results": {"notes": ["Elastic constants in GPa (atoms relaxed under strains of about 1%): C₁₁ = 187, C₁₂ = 50.2, C₄₄ = 56.4.", "A polycrystal, by Hill's mean: bulk modulus 95.7 GPa, shear modulus 60.9 GPa, Young's modulus 151 GPa, Poisson's ratio 0.24.", "Held at the hybrid's lattice and not its own, and with its atoms relaxed, r²SCAN gives a bulk modulus of 96.0 GPa and a shear modulus of 60.6 GPa."]}, "run_times": {"this_calculation": ["r²SCAN relaxation in a fixed cell for the elastic constants, 3 runs (2 atoms, 8×8×8 k-mesh, 1 step): 1 to 2 s each on 4 vCPUs (AMD EPYC), summing to 5 s.", "r²SCANh relaxation in a fixed cell for the elastic constants, 2 runs (2 atoms, 5×5×5 k-mesh, 1 step): 4 to 5 s each on 16 vCPUs (AMD EPYC).", "r²SCAN single point for the elastic constants, 4 runs (2 atoms): from 1 s (5×5×5 k-mesh) to 1 s (8×8×8 k-mesh) on 4 vCPUs (AMD EPYC), summing to 4 s.", "Together these used 3.0 vCPU-minutes."]}}